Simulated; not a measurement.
{"what": "the P 2p, Si 2p and N 1s XPS lines at a defect", "defect": "a dangling bond on Si, backed by three Si (a centre of the Pb family)", "passivant": "P in place of the Si", "place": "0.9 Å into the Si from interface 1, Si(001) under Si₄O₅N₂", "stack": "Si₄O₅N₂ on Si(001)", "series": ["XPS lines: one dangling bond's passivants (at H119, a dangling bond on Si, backed by three Si (a centre of the Pb family)) in a stack of Si₄O₅N₂ on Si(001), by the passivant", "XPS lines: P in place of the Si on the dangling bonds in a stack of Si₄O₅N₂ on Si(001)"], "model": "The clean cell has 236 atoms and is 11.5 × 11.5 Å in the plane. It repeats 18 Å of Si and 11 Å of amorphous Si₄O₅N₂, with no vacuum. In the plane the Si has r²SCAN's lattice constant (a = 5.444 Å). The film is one small, fully bonded network of about 2.4 g/cm³, which stands in for the glass. The channel's atoms with one, two and three bonds to O or N number 4, 4 and 1 at interface 1, and 4, 5 and 3 at interface 2. The cell is one of 48 networks that were annealed by switching bonds under a model of springs, with six H atoms on chosen sorts of site. The learned potential PET-MAD relaxed the lowest, and r²SCAN chose among eight for a low energy, a clean gap, a small field in the channel and a usual density. The cell was aged until 47 anneals and pushes with PET-MAD proposed nothing that r²SCAN put 0.01 eV lower. r²SCAN then relaxed its atoms and its period. A real interface has many local structures, and this is only one.", "method": "XPS binding energies by ΔSCF in VASP 6.6.1, with plane waves to 420 eV and PAW potentials, in the screened hybrid HSE06, the meta-GGA r²SCAN and the GGA PBEsol, each self-consistent. A binding energy is the total energy with one core electron taken from one atom, less the ground state's, with the atoms held. The valence electrons relax about the hole. The hole is spherical and has no spin, and the other core electrons are frozen, so there are no multiplets, spin–orbit splittings, satellites or widths. The structures were relaxed beforehand in our DFT code's HSE06. The runs have the one k-point (¼, ¼, ¼). The electron leaves the cell, and the hole's periodic images are removed by this study's own solution of Komsa and Pasquarello's model, with the layers' calculated optical permittivities. That leaves a lone hole at its nearest interface, with the thick layer on each side going on for ever, and with any layer of under 8.5 Å between them as it is. No layer has free carriers. The defect has the lowest form that a search found near its site, from starts that were built by rule or proposed by learned potentials. It's named as it was built, and its bonds show what it became. Only a few of the added and near atoms have a hole. Most near ones were picked for a bond to an added atom or for the largest change of their potential in our DFT code, so they aren't typical. Each charge has the spin that a search for lower electronic states found in our DFT code, and keeps it with the hole. Of the charges that stayed at the defect, those given are up to three that HSE06 has lowest as the Fermi level crosses the gap of Si, with the one at its top, and the neutral one of a bare O vacancy. None under −4 was tried, and those over +4 only for some impurities and added protons. The defect's own images are removed by that model too, with static permittivities, and its cell is lined up with the clean stack at the far atoms. The PAW files are H, N, O, P_GW and Si_GW. VASP's warning from BRMIX comes once, as a charged cell's run starts from neutral atoms' densities, and is harmless there. Where mixing didn't settle, a run went on by direct minimisation, and any error from FEXCP is that first try's.", "known_errors": "Against measurements, this study's HSE06 values (r²SCAN's at metals) were off on average by 0.32 eV (28.4%) in 55 shifts of atoms at interfaces or defects (with the right sign in 50 of the 51 of 0.3 eV or more), 0.33 eV (12.1%) in 16 shifts between layers (with the right sign in 16 of the 16 of 0.3 eV or more) and 0.42 eV (42% of a typical shift of 1 eV) in 38 lines counted from another element's or from a metal's Fermi level. Our marks are 25% with nine right signs in ten for each of the first two groups, and 0.5 eV for the third. By those, the first misses. Without GeO₂'s values, whose miss led us to change Ge's PAW file, the first group was 0.29 eV (26.6%) off, and the first misses. 49 more measured values have no calculated one. A measured peak's assignment to a bonding is itself often inferred, and some were measured on another shell, as Ga's and Ge's 3d. Of the shifts in the first two groups, Si's 36 were 0.20 eV (10.8%) off. As a test of the frozen core, HSE06's shifts between gas molecules were set against all-electron ΔSCF in PySCF: P 2p was, on average over 2 shifts, 0.44 eV (8%) too large; Si 2p was, on average over 5 shifts, 0.26 eV (12%) too large; N 1s was, on average over 5 shifts, 0.07 eV (2%) off. In r²SCAN, a cell of twice the area moved six shifts in three clean stacks by up to 0.04 eV (4% of a shift of 1 eV), and a 4 × 4 mesh of k-points by up to 0.01. A shift between two layers includes this model's interface dipole. Its error can only be judged from the band offsets, which have the functional's own error too. Over this study's defects the size checks average 0.02, 0.03 and 0.07 eV at charges 0, ±1 and ±2 (about 9, 3 and 6% of the initial-state changes), though far-reaching forms have none. At ±3 and ±4, where few have one, the correction for the defect's images averages 0.4 eV (25%). No higher charge has one, so those are the least sure. ", "conventions": "A shift is positive where the binding energy is higher, and counts from a layer's mean line in the clean stack: Si 2p from that of the Si and N 1s from that of the amorphous Si₄O₅N₂. A mean line is that of the layer's regular inner atoms, with their mean initial state and the mean screening of up to three of them. A shift's initial-state part is that of the core's Kohn–Sham level in the ground state, and its final-state part is the rest, which comes from how the hole is screened. Each binding energy is calculated as a difference from the same line in a gas, and put on an absolute scale by the measured P 2p₃/₂ at 136.87 eV in PH₃ (as given in Perry, J. Am. Chem. Soc., 97, 4899, 1975, on an old scale that is probably about 0.2 eV low), Si 2p at 107.3 eV in SiH₄ (as given in Ozaki, arXiv:1607.05544, 2016) and N 1s at 405.56 eV in NH₃ (as given in Huang, J. Chem. Theory Comput., 20, 7990, 2024). A shift uses no measured value. The valence edge of Si is its bulk's, at the layer's middle in the clean stack, in each functional's own bands, and a crystal's includes spin–orbit coupling. Its distance from this cell's last filled level is our DFT code's, with r²SCAN's for PBEsol. A measurement from the Fermi level is higher by that level's height over the edge. An IAO charge is an atom's charge in our DFT code's intrinsic atomic orbitals, in HSE06, without the hole. Atoms keep their numbers in the clean stack. A depth counts from the plane that divides two layers, which an interface's own atoms can lie on either side of. Both interfaces are Si(001) under Si₄O₅N₂. Added atoms follow the last. A change is an atom's binding energy with the defect, less its own in the clean stack. Places in Å count from the defect's centre, with z across the layers.", "mean_lines_of_the_clean_stack": [{"line": "Si 2p", "layer": "Si", "inner_atoms": 81, "of_which_a_hole_counts_in_the_mean": 1, "shift_eV": "the zero", "Si 2p binding energy from the valence edge of Si, eV": {"HSE06": 99.16, "r²SCAN": 99.3, "PBEsol": 99.62}, "standard_deviation_of_their_initial_state_shifts_in_PBEsol_eV": 0.12, "slope_of_the_layer's_initial_state_shifts_along_z_in_PBEsol_eV_per_nm": 0.03, "part of the line that is screening by the other layers, in the continuum model, eV": 0.02}, {"line": "Si 2p", "layer": "amorphous Si₄O₅N₂", "inner_atoms": 14, "of_which_a_hole_counts_in_the_mean": 3, "shift_eV": {"HSE06": 3.64, "r²SCAN": 3.76, "PBEsol": 3.39}, "Si 2p binding energy from the valence edge of Si, eV": {"HSE06": 102.8, "r²SCAN": 103.06, "PBEsol": 103.01}, "standard_deviation_of_their_initial_state_shifts_in_PBEsol_eV": 0.24, "slope_of_the_layer's_initial_state_shifts_along_z_in_PBEsol_eV_per_nm": -0.26, "part of the line that is screening by the other layers, in the continuum model, eV": -0.2}, {"line": "N 1s", "layer": "amorphous Si₄O₅N₂", "inner_atoms": 5, "of_which_a_hole_counts_in_the_mean": 3, "shift_eV": "the zero", "N 1s binding energy from the valence edge of Si, eV": {"HSE06": 397.67, "r²SCAN": 397.91, "PBEsol": 398.19}, "standard_deviation_of_their_initial_state_shifts_in_PBEsol_eV": 0.24, "slope_of_the_layer's_initial_state_shifts_along_z_in_PBEsol_eV_per_nm": -0.26, "part of the line that is screening by the other layers, in the continuum model, eV": -0.27}], "the_same_atoms_in_the_clean_stack": [{"atom": "Si104", "place": "2.2 Å into the Si from interface 1", "bonds_angstrom": {"Si112": 2.342, "Si97": 2.359, "Si94": 2.372, "Si113": 2.374}, "iao_charge": -0.08, "Si 2p shift, eV": {"HSE06": -0.04, "r²SCAN": -0.04, "PBEsol": -0.05}, "parts_of_PBEsol's_shift_eV": {"initial_state": -0.14, "final_state": 0.09}}, {"atom": "N134", "place": "2.0 Å into the amorphous Si₄O₅N₂ from interface 1", "bonds_angstrom": {"Si157": 1.735, "Si180": 1.784, "Si118": 1.831}, "bond_angles_degrees": [112, 122, 125], "iao_charge": -1.11, "N 1s shift, eV": {"HSE06": -0.01, "r²SCAN": -0.03, "PBEsol": -0.04}, "parts_of_PBEsol's_shift_eV": {"initial_state": 0.56, "final_state": -0.6}}], "with_the_defect": [{"charge": "0", "net_spin_moment_mu_B": 0, "Fermi levels at which our DFT code's HSE06 has it lowest of the charges that stayed at the defect, in eV over the valence edge of Si where that layer comes nearest, in a gap of 1.13 eV": [0.0, 1.13], "place": "0.9 Å into the Si from interface 1", "new_bonds_angstrom": {"Si103–P237": 2.24, "Si104–P237": 2.26, "Si118–P237": 2.26}, "atoms_with_a_hole": [{"atom": "P237", "which": "added", "place": "0.9 Å into the Si from interface 1", "bonds_angstrom": {"Si103": 2.242, "Si104": 2.258, "Si118": 2.264}, "bond_angles_degrees": [113, 118, 121], "iao_charge": -0.38, "P 2p₃/₂ binding energy from the valence edge of Si, eV": {"HSE06": 128.22, "r²SCAN": 128.44, "PBEsol": 128.71}}, {"atom": "Si104", "which": "bonded to the added P", "place": "2.1 Å into the Si from interface 1", "bonds_angstrom": {"P237": 2.258, "Si97": 2.362, "Si113": 2.389, "Si94": 2.391}, "iao_charge": 0.05, "Si 2p shift, eV": {"HSE06": 0.41, "r²SCAN": 0.4, "PBEsol": 0.34}, "parts_of_PBEsol's_shift_eV": {"initial_state": 0.25, "final_state": 0.09}, "change_eV": {"HSE06": 0.44, "r²SCAN": 0.44, "PBEsol": 0.4}, "parts_of_PBEsol's_change_eV": {"initial_state": 0.39, "final_state": 0.01}}, {"atom": "N134", "which": "3.5 Å from the defect's centre", "place": "1.9 Å into the amorphous Si₄O₅N₂ from interface 1", "bonds_angstrom": {"Si157": 1.738, "Si180": 1.794, "Si118": 1.816}, "bond_angles_degrees": [113, 123, 124], "iao_charge": -1.11, "N 1s shift, eV": {"HSE06": 0.09, "r²SCAN": 0.07, "PBEsol": 0.04}, "parts_of_PBEsol's_shift_eV": {"initial_state": 0.65, "final_state": -0.61}, "change_eV": {"HSE06": 0.1, "r²SCAN": 0.1, "PBEsol": 0.08}, "parts_of_PBEsol's_change_eV": {"initial_state": 0.08, "final_state": 0.0}}], "near_atoms_angstrom": {"P237": [0.0, 0.0, 0.0], "Si103": [-1.88, 0.25, -1.19], "Si104": [1.86, 0.41, -1.2], "Si118": [0.05, 0.42, 2.22], "N139": [1.76, 0.38, 2.49], "N129": [-0.61, -1.07, 2.95], "N134": [-0.75, 1.95, 2.79], "Si94": [1.92, -1.57, -2.53], "O224": [-0.42, -3.31, 1.19], "Si91": [-1.94, -1.62, -2.66], "Si117": [-3.65, 0.43, 0.41], "Si169": [0.01, -2.7, 2.61], "Si160": [2.62, -1.13, 2.46], "Si113": [3.77, 0.44, 0.24], "O213": [-3.13, 1.6, 1.47], "O223": [1.62, -2.4, 2.5], "O207": [3.57, -0.96, 1.13]}, "PBEsol's initial-state changes of the near atoms' lines, with no hole, eV": {"Si103 2p": 0.39, "Si104 2p": 0.39, "Si118 2p": 0.31, "N139 1s": 0.09, "N129 1s": 0.03, "N134 1s": 0.08, "Si94 2p": -0.02, "O224 1s": -0.1, "Si91 2p": -0.06, "Si117 2p": 0.05, "Si169 2p": -0.01, "Si160 2p": 0.04, "Si113 2p": 0.08, "O213 1s": 0.0, "O223 1s": 0.0, "O207 1s": 0.02}}], "agreement_of_the_functionals_on_the_changes": {"margin": 0.1, "all methods": {"on_each_atom's_sign": {"agree": 1, "disagree": 0, "too_close_to_tell": 1}, "on_each_pair's_order": {"agree": 1, "disagree": 0}}, "r²SCAN against HSE06": {"on_each_atom's_sign": {"agree": 1, "disagree": 0, "too_close_to_tell": 1}, "on_each_pair's_order": {"agree": 1, "disagree": 0}, "mean_difference": 0.0, "mean_absolute_difference_as_percent_of_the_mean_size": 0.0, "mean_absolute_difference_in_changes_between_atoms_as_percent_of_their_mean_size": 0.0}, "PBEsol against HSE06": {"on_each_atom's_sign": {"agree": 1, "disagree": 0, "too_close_to_tell": 1}, "on_each_pair's_order": {"agree": 1, "disagree": 0}, "mean_difference": -0.03, "mean_absolute_difference_as_percent_of_the_mean_size": 11.1, "mean_absolute_difference_in_changes_between_atoms_as_percent_of_their_mean_size": 5.9}}, "median minutes for one hole on 32 CPUs, with each functional starting from the last one's orbitals": {"PBEsol": 3.5, "r²SCAN": 4.3, "HSE06": 16.0}, "run_times": ["single points of the ground state in VASP, in PBEsol, then r²SCAN, then HSE06, 2 runs (235 to 236 atoms): 1,782 to 2,150 s each on 32 vCPUs (AMD EPYC, Intel Xeon).", "single points with a core hole in VASP, in PBEsol, then r²SCAN, then HSE06, 12 runs (235 to 236 atoms): 924 to 2,112 s each on 32 vCPUs (AMD EPYC, Intel Xeon)."]}